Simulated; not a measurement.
{"material": "amorphous SiO₂/largely crystalline HfO₂ with an oxide layer of 75% Sc and 25% La", "family": "dipole layers between amorphous silica and largely crystalline hafnia", "design": {"dopant": "La", "codopant": "Sc", "share": 75}, "added_cations_1e14_per_cm2": {"La": 1.81, "Sc": 5.44}, "method": "Learned potentials made this structure. NEP89 quenched the two films, and PET-MAD relaxed them, and then, with every mass set to 25 u, melted the middle of the stack at 5000 K, held it at 3200 K for 4.5 ps, cooled it to 1400 K in 9 ps and then to 100 K, and relaxed it. r²SCAN at 500 eV (PAW, Γ point, dipole correction) then relaxed it for up to 12 steps, towards 0.12 eV/Å. Atoms tagged 0 stayed where the potentials put them, and those tagged 2 moved as one body. The undoped stacks' and crystalline oxides' values were calculated beforehand in the DFT code, with the same PAW files. A threshold shift is the vacuum step of a blank, which is the same stack with a layer of HfO₂, less this stack's.", "check_against_measurements": "This method missed its check: for six elements, differences between mean shifts were 0.32 V off, where 0.25 was allowed and predicting no change gives 0.44. That supports a large change's direction, and not its size. The other quantities are unchecked. Measured with Sc alone, in other stacks: −0.05 V for a whole film of its oxide, with fixed charge taken out (Adachi et al., ECS Transactions 11(4), 157, 2007).", "limits": "There is no silicon channel, gate metal or fixed charge, and the layer was put at the interface by hand. The potentials have no explicit long-range electrostatics. PET-MAD's energies favour large dipoles more than r²SCAN's do, so it probably exaggerates differences between layers. The slab's free faces can set its gap. The melt's height is fixed by an assumed volume for each oxide, which the added thickness mostly repeats.", "note": "This is one small glass. Its step scatters from glass to glass by 0.6 to 1.2 V, depending on the layer, so only the mean of many is a prediction. A state's shares are as the DFT code divides it among the atoms, and another division would give other shares.", "zero_of_the_shifts": "The blank only adds HfO₂ to HfO₂, which should shift nothing, yet its vacuum step lies 0.26 ± 0.05 V from that of the stack with no layer, for an unknown cause. So the zero of these shifts is unsure by about that much, and those from the blank were mostly more negative than the measured ones.", "threshold_shift_of_all_cells_V": {"mean": -0.344, "standard_error": 0.061, "cells": 128, "mean_from_the_stack_with_no_layer": -0.079}, "r2SCAN": {"vacuum_step_hafnia_less_silica_eV": -1.712, "slab_gap_eV": 3.643, "highest_filled_state_shares": {"O": 0.95, "Si": 0.05, "Hf": 0.0, "Sc": 0.0, "La": 0.0}, "lowest_empty_state_shares": {"O": 0.42, "Si": 0.0, "Hf": 0.57, "Sc": 0.01, "La": 0.0}, "threshold_shift_V": 0.744, "largest_force_left_eV_per_angstrom": 0.078, "dopants": {"La": {"effective_coordination_number": 4.02, "oxygen_bond_angstrom": 2.349, "share_of_its_oxygens_on_Si": 0.57, "share_of_its_oxygens_on_Hf": 0.43}, "Sc": {"effective_coordination_number": 4.45, "oxygen_bond_angstrom": 2.055, "share_of_its_oxygens_on_Si": 0.43, "share_of_its_oxygens_on_Hf": 0.57}}, "Si_O_Si_bridges": 42, "oxygens_on_one_Si": 12, "O_O_bonds": 0}, "structure_from_the_learned_potentials": {"cell_angstrom": [10.5, 10.5, 29.0], "elements": "O O O Si O O Si O O Si Si Si O O Si Si O Si O Si O Si Si Si O O Si O Si O O O Si Si O O Si O O Si O O Si O O O O O O O O O O Si O Si Si O O Si O O O O O O O O Si O O O O Hf Hf O O O O O O O O Hf Hf O O Hf O O O Hf O O O O Hf Hf O O O O Hf O Hf O O O Hf O Hf Hf O O O O O Hf Hf Hf O O O Hf Hf O O Hf O Hf O O O Hf O Hf O O O O Hf O Hf O O O O O Sc Sc O O La O O O Sc O O O Sc Sc La Sc", "tags": "01101111001111000100001000001101110101111011110100001100111001111000101021211221222121121211111111222211122221221211122112212211122222112112221111111111111111111111", "positions_angstrom": [[9.99, 1.163, 5.366], [7.24, 0.756, 11.084], [5.796, 0.469, 13.32], [6.334, 0.602, 7.156], [10.149, 7.975, 9.313], [8.699, 4.656, 12.264], [7.134, 4.333, 12.098], [7.925, 7.856, 14.026], [8.33, 4.993, 7.859], [7.31, 4.896, 9.123], [10.019, 3.35, 9.036], [4.306, 8.522, 9.877], [5.51, 9.37, 10.609], [8.492, 3.425, 9.521], [10.016, 8.405, 7.747], [2.273, 7.023, 6.976], [2.165, 5.665, 6.078], [8.836, 7.566, 10.237], [5.89, 4.426, 8.442], [10.462, 2.546, 6.156], [2.137, 4.033, 8.148], [7.879, 7.685, 5.933], [3.161, 6.13, 11.676], [8.198, 4.75, 6.242], [9.816, 9.944, 7.246], [5.176, 10.099, 6.604], [4.969, 8.501, 6.826], [7.59, 0.715, 6.138], [4.886, 4.971, 13.797], [7.871, 6.385, 9.748], [8.616, 7.689, 7.371], [2.15, 4.957, 10.725], [9.705, 4.683, 13.532], [9.368, 7.602, 13.352], [2.608, 6.528, 8.501], [6.55, 4.605, 10.67], [9.007, 10.452, 5.921], [9.019, 3.902, 14.748], [2.19, 6.879, 12.65], [6.912, 10.034, 10.073], [0.595, 4.098, 12.868], [3.49, 7.952, 6.382], [6.136, 1.455, 12.035], [9.379, 7.362, 11.754], [8.036, 8.952, 10.277], [5.087, 3.72, 14.839], [8.546, 9.016, 5.169], [6.778, 2.825, 12.65], [6.987, 0.029, 8.521], [0.841, 7.789, 7.026], [8.214, 6.169, 5.399], [1.482, 3.083, 5.795], [10.389, 8.74, 13.894], [4.482, 10.109, 13.809], [6.249, 7.796, 6.088], [5.566, 3.624, 7.044], [1.71, 5.248, 9.083], [4.01, 7.095, 10.696], [0.484, 2.849, 10.323], [2.477, 4.132, 6.563], [10.492, 2.224, 7.738], [4.197, 6.042, 14.812], [3.075, 9.558, 9.905], [4.798, 1.679, 11.176], [4.013, 4.947, 12.432], [5.664, 2.043, 7.356], [4.088, 3.887, 6.415], [4.992, 8.235, 8.415], [1.296, 3.495, 11.554], [6.736, 4.058, 5.995], [0.116, 4.973, 9.029], [9.41, 3.754, 5.812], [3.604, 0.428, 21.817], [9.14, 0.449, 19.704], [2.191, 5.685, 22.302], [2.584, 3.906, 18.196], [2.479, 9.204, 20.159], [8.812, 2.186, 23.781], [8.814, 9.182, 23.782], [2.392, 5.594, 20.119], [1.076, 0.436, 22.016], [6.327, 3.937, 22.017], [0.754, 9.186, 23.828], [6.328, 5.657, 18.31], [10.108, 0.435, 23.409], [2.493, 0.547, 18.189], [5.087, 3.745, 17.802], [2.192, 9.185, 22.302], [2.477, 2.243, 20.176], [8.813, 5.687, 23.784], [6.716, 2.197, 16.331], [9.098, 3.991, 19.656], [10.277, 2.192, 20.019], [6.551, 8.992, 16.312], [10.086, 6.009, 19.323], [6.629, 5.742, 16.243], [3.668, 7.32, 19.611], [3.698, 4.751, 16.436], [8.855, 7.43, 21.824], [3.562, 9.183, 23.775], [8.856, 0.43, 21.825], [0.754, 2.186, 23.829], [1.281, 9.401, 18.355], [1.89, 5.672, 16.35], [1.29, 5.546, 18.316], [6.328, 0.438, 22.016], [3.602, 3.932, 21.818], [1.074, 3.935, 22.014], [4.855, 7.435, 23.403], [4.373, 6.33, 17.722], [7.444, 9.186, 22.309], [2.19, 2.186, 22.301], [7.804, 0.495, 18.193], [6.002, 2.185, 23.83], [0.594, 1.099, 14.81], [0.037, 3.856, 18.152], [7.666, 9.297, 20.16], [4.855, 0.434, 23.402], [10.108, 3.934, 23.408], [1.21, 2.198, 18.582], [2.962, 2.852, 15.785], [1.077, 7.434, 22.015], [6.329, 7.437, 22.018], [3.934, 3.867, 19.768], [4.855, 3.935, 23.402], [6.002, 5.685, 23.831], [4.708, 8.569, 14.138], [6.473, 9.417, 18.193], [4.876, 8.924, 19.3], [7.442, 2.186, 22.308], [3.56, 2.183, 23.772], [3.562, 5.686, 23.773], [0.755, 5.684, 23.828], [10.108, 7.434, 23.408], [0.765, 8.944, 16.474], [8.765, 7.477, 19.78], [3.604, 7.431, 21.817], [5.088, 2.225, 19.92], [10.119, 9.038, 19.502], [8.853, 3.934, 21.825], [7.443, 5.686, 22.31], [6.002, 9.187, 23.83], [6.556, 2.204, 18.463], [5.029, 5.608, 19.961], [10.461, 0.613, 18.038], [6.43, 5.275, 13.336], [10.068, 6.216, 13.984], [3.167, 10.396, 12.859], [7.215, 3.949, 15.542], [4.723, 1.811, 16.183], [3.872, 0.427, 15.108], [7.724, 5.632, 20.175], [1.896, 7.569, 14.764], [2.246, 2.338, 12.122], [7.803, 2.228, 20.119], [5.215, 0.66, 17.92], [3.865, 0.401, 19.683], [2.04, 7.48, 18.356], [7.676, 4.0, 18.169], [7.322, 7.45, 18.368], [2.287, 1.629, 14.242], [3.171, 0.692, 11.062], [9.631, 10.262, 15.565], [6.27, 7.543, 15.052]]}, "structure_after_r2SCAN": {"cell_angstrom": [10.5, 10.5, 29.0], "elements": "O O O Si O O Si O O Si Si Si O O Si Si O Si O Si O Si Si Si O O Si O Si O O O Si Si O O Si O O Si O O Si O O O O O O O O O O Si O Si Si O O Si O O O O O O O O Si O O O O Hf Hf O O O O O O O O Hf Hf O O Hf O O O Hf O O O O Hf Hf O O O O Hf O Hf O O O Hf O Hf Hf O O O O O Hf Hf Hf O O O Hf Hf O O Hf O Hf O O O Hf O Hf O O O O Hf O Hf O O O O O Sc Sc O O La O O O Sc O O O Sc Sc La Sc", "tags": "01101111001111000100001000001101110101111011110100001100111001111000101021211221222121121211111111222211122221221211122112212211122222112112221111111111111111111111", "positions_angstrom": [[9.99, 1.163, 5.366], [7.346, 0.738, 11.087], [5.852, 0.582, 13.291], [6.334, 0.602, 7.156], [10.191, 7.951, 9.292], [8.882, 4.614, 12.159], [7.31, 4.322, 12.026], [8.084, 8.034, 13.916], [8.33, 4.993, 7.859], [7.31, 4.896, 9.123], [10.024, 3.358, 9.032], [4.375, 8.538, 9.882], [5.588, 9.361, 10.621], [8.497, 3.408, 9.507], [10.016, 8.405, 7.747], [2.273, 7.023, 6.976], [2.165, 5.665, 6.078], [8.866, 7.55, 10.195], [5.89, 4.426, 8.442], [10.462, 2.546, 6.156], [2.137, 4.033, 8.148], [7.879, 7.685, 5.933], [3.247, 6.119, 11.598], [8.198, 4.75, 6.242], [9.816, 9.944, 7.246], [5.176, 10.099, 6.604], [4.969, 8.501, 6.826], [7.59, 0.715, 6.138], [5.082, 5.08, 13.643], [7.861, 6.402, 9.723], [8.616, 7.689, 7.371], [2.203, 4.963, 10.674], [9.856, 4.718, 13.456], [9.506, 7.644, 13.253], [2.608, 6.528, 8.501], [6.61, 4.593, 10.657], [9.007, 10.452, 5.921], [9.184, 3.935, 14.673], [2.26, 6.867, 12.55], [6.979, 10.032, 10.069], [0.768, 4.124, 12.851], [3.49, 7.952, 6.382], [6.238, 1.502, 11.974], [9.449, 7.313, 11.681], [8.119, 8.964, 10.24], [5.224, 3.874, 14.736], [8.546, 9.016, 5.169], [6.92, 2.841, 12.604], [6.987, 0.029, 8.521], [0.841, 7.789, 7.026], [8.214, 6.169, 5.399], [1.482, 3.083, 5.795], [10.575, 8.779, 13.696], [4.525, 10.258, 13.758], [6.249, 7.796, 6.088], [5.566, 3.624, 7.044], [1.705, 5.26, 9.06], [4.107, 7.095, 10.655], [0.498, 2.88, 10.316], [2.477, 4.132, 6.563], [10.492, 2.224, 7.738], [4.442, 6.22, 14.602], [3.144, 9.566, 9.898], [4.921, 1.704, 11.088], [4.152, 4.966, 12.327], [5.664, 2.043, 7.356], [4.088, 3.887, 6.415], [4.992, 8.235, 8.415], [1.383, 3.531, 11.486], [6.736, 4.058, 5.995], [0.116, 4.988, 9.019], [9.41, 3.754, 5.812], [3.829, 0.691, 21.554], [9.356, 0.71, 19.44], [2.416, 5.948, 22.039], [2.785, 4.189, 17.965], [2.679, 9.48, 19.902], [9.037, 2.45, 23.518], [9.039, 9.445, 23.52], [2.593, 5.858, 19.869], [1.301, 0.699, 21.753], [6.552, 4.2, 21.754], [0.979, 9.449, 23.565], [6.544, 5.914, 18.089], [10.333, 0.698, 23.146], [2.705, 0.806, 17.919], [5.286, 3.996, 17.594], [2.417, 9.448, 22.039], [2.684, 2.503, 19.908], [9.038, 5.95, 23.521], [6.851, 2.369, 16.138], [9.309, 4.243, 19.378], [10.493, 2.456, 19.751], [6.745, 9.239, 16.088], [10.277, 6.263, 19.056], [6.824, 5.984, 16.043], [3.88, 7.568, 19.349], [3.883, 4.954, 16.23], [9.08, 7.693, 21.561], [3.787, 9.446, 23.512], [9.081, 0.694, 21.562], [0.979, 2.449, 23.566], [1.485, 9.661, 18.102], [2.102, 5.92, 16.112], [1.489, 5.821, 18.068], [6.553, 0.701, 21.753], [3.828, 4.195, 21.556], [1.3, 4.198, 21.751], [5.08, 7.698, 23.14], [4.583, 6.587, 17.484], [7.669, 9.449, 22.046], [2.415, 2.449, 22.038], [8.012, 0.733, 17.943], [6.227, 2.448, 23.567], [0.673, 1.23, 14.574], [0.246, 4.117, 17.898], [7.876, 9.551, 19.907], [5.08, 0.697, 23.139], [10.333, 4.198, 23.145], [1.424, 2.459, 18.305], [3.078, 3.037, 15.647], [1.302, 7.698, 21.752], [6.554, 7.7, 21.755], [4.141, 4.125, 19.525], [5.08, 4.198, 23.14], [6.227, 5.948, 23.568], [4.717, 8.717, 14.106], [6.678, 9.664, 17.966], [5.086, 9.162, 19.073], [7.667, 2.449, 22.045], [3.786, 2.446, 23.509], [3.788, 5.95, 23.51], [0.98, 5.947, 23.565], [10.333, 7.697, 23.145], [0.949, 9.134, 16.26], [8.98, 7.735, 19.522], [3.83, 7.694, 21.554], [5.299, 2.487, 19.703], [10.319, 9.282, 19.232], [9.078, 4.197, 21.562], [7.668, 5.949, 22.047], [6.227, 9.45, 23.567], [6.747, 2.434, 18.238], [5.238, 5.871, 19.727], [10.673, 0.858, 17.804], [6.64, 5.321, 13.22], [10.128, 6.256, 13.916], [3.228, 10.505, 12.79], [7.4, 4.127, 15.45], [4.851, 2.005, 16.005], [3.917, 0.586, 15.039], [7.931, 5.876, 19.908], [2.172, 7.817, 14.58], [2.387, 2.403, 11.993], [8.023, 2.486, 19.862], [5.406, 0.885, 17.738], [4.059, 0.649, 19.432], [2.257, 7.74, 18.11], [7.878, 4.232, 17.882], [7.542, 7.706, 18.114], [2.371, 1.805, 14.105], [3.267, 0.744, 10.962], [9.729, 10.326, 15.302], [6.4, 7.725, 14.905]]}, "run_times": ["melt and quench of 2 cells with the learned potential PET-MAD, 64 runs (164 atoms): 1,986 to 5,424 s each on 4 vCPUs (AMD EPYC, Intel Xeon).", "r²SCAN relaxation, 128 runs (164 atoms): 110 to 802 s each on 16 vCPUs (AMD EPYC, Intel Xeon).", "HSE06 single point, 4 runs (164 atoms): 373 to 626 s each on 16 vCPUs (AMD EPYC, Intel Xeon)."]}